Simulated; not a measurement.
{"formula": "Li2MnN2", "space_group": "P-3m1", "property": "band gap", "method": {"name": "HSE06, without phonons or spin–orbit coupling", "program": "dft", "known_error": "In our tests on 44 magnetic insulators of 3d metals, HSE06 missed the measured gap, mostly an edge of absorption, by 0.7 eV on average, and was usually too wide."}, "notes": ["Whether the gap is direct is judged in the zone of the magnetic cell, which is 4 times as large as the crystal's primitive cell and folds its bands.", "The remaining notes are on the crystal's structure and ground state.", "r²SCAN can choose the wrong magnetic order, or give one to a crystal that really has none."], "caution": "The crystal's structure or ground state is in some doubt; see the notes after the results.", "structure": {"cell": {"a": 2.987, "c": 5.325}, "sites": [["Li", "2d", "1/3", "2/3", 0.3599], ["Mn", "1a", 0, 0, 0], ["N", "2d", "1/3", "2/3", 0.7961]], "relaxed_in": "r²SCAN", "starting_structure": "a calculated one from the Materials Project"}, "values": {"band_gap_eV": 2.08, "gap_type": "direct", "least_direct_gap_eV": 2.08}, "ground_state": {"method": "r²SCAN", "program": "dft", "energy_above_hull_meV_per_atom": 0, "band_gap_eV": 1.35, "magnetic_order": "antiferromagnetic"}, "notes_on_the_results": {"notes": ["The remaining notes are on the crystal's structure and ground state.", "A non-collinear magnetic order, of which none was calculated, is likely to be lower.", "In its magnetic order, a distortion shifts atoms by up to 0.01 Å, which is averaged out in the structure that is given."]}, "run_times": {"this_property": ["HSE06 single point with band energies (20 atoms, 48 k-points, bands at 5 k-points, spin-polarised): 23 s on 16 vCPUs (AMD EPYC)."]}}